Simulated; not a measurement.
{"formula": "PbTe", "space_group": "Fm-3m", "property": "the electronic and static permittivities, Born charges and optical vibrations at Γ", "method": {"name": "the dielectric response, starting from the crystal as relaxed in RPBE", "program": "our DFT code", "run_in": "RPBE", "as_run": ["Our DFT code calculated the response to a field and the vibrations at Γ by perturbation theory in RPBE, for the relaxed crystal."], "by_quantity": ["birefringence: RPBE, of the electrons alone, at long wavelengths; in size", "refractive index: RPBE, of the electrons alone, at long wavelengths"], "in_general": "Perturbation theory gives the electronic permittivity and, except in most magnets, the Born charges. Where it can't take the ground state's functional, another stands in. Harmonic vibrations give the ions' part. Against measurements, r²SCAN's electronic permittivity was typically 5% off (HSE06's 2%), at worst 31% high or 66% low, and the top frequency 3%. Across 120 crystals, r²SCAN's static permittivity was typically 4% off below 20, and 21% above. Our DFT code gives the electrons' response and force constants. A repeat uses VASP. Our own scripts take slopes where runs give only forces or Berry phases, impose symmetry and sum rules, find the modes, and apply Gonze and Lee's formulas."}, "notes": ["Our DFT code calculated the response to a field and the vibrations at Γ by perturbation theory in RPBE, for the relaxed crystal."], "caution": "Some of these results are doubtful; see the notes after them.", "structure": {"cell": {"a": 6.655}, "sites": [["Pb", "4a", 0, 0, 0], ["Te", "4b", 0.5, 0.5, 0.5]], "relaxed_in": "RPBE", "starting_structure": "a measured one from the Crystallography Open Database"}, "values": {"electronic_permittivity": 23.9, "static_permittivity": null, "refractive_index": 4.888, "birefringence": 0, "lowest_optical_vibration_at_Γ_in_cm⁻¹": -19, "highest_vibration_at_Γ_without_the_longitudinal_shift_in_cm⁻¹": -19, "highest_vibration_at_Γ_with_the_longitudinal_shift_in_cm⁻¹": 105}, "notes_on_the_results": {"notes": ["Electronic permittivity ε∞, with the ions held: 23.90. Well below the gap and above the vibrations, the mean gives a refractive index of 4.888. In RPBE, whose gaps are usually too narrow, the least direct gap is only 0.97 eV, and spin–orbit coupling is left out, so the index and the figures that follow from it may be far off.", "Born charges in e, as means over directions: Pb +5.64, Te −5.64.", "The static permittivity is too unsure to count as a result. A polar vibration, at 19i cm⁻¹, is too near zero to tell whether the crystal would distort, since for such a vibration a real frequency under 20 cm⁻¹ can't be told from an imaginary one. From the electrons and the real vibrations alone, the static permittivity would be 23.9.", "Optical vibrations at Γ, without the longitudinal shift, in cm⁻¹: 19i* (×3). Those marked * are infrared-active. With the field that a long polar wave brings, the highest frequency in any direction is 105 cm⁻¹."], "on_the_method": {"caveats": ["In RPBE, whose gaps are usually too narrow, the least direct gap is only 0.97 eV, and spin–orbit coupling is left out, so the index and the figures that follow from it may be far off.", "The static permittivity is too unsure to count as a result. A polar vibration, at 19i cm⁻¹, is too near zero to tell whether the crystal would distort, since for such a vibration a real frequency under 20 cm⁻¹ can't be told from an imaginary one."]}}, "run_times": {"this_calculation": ["Our DFT code, RPBE DFPT Γ-point phonons, permittivity and Born charges with their ground state (2 atoms, 7×7×7 k-mesh, 10×10×10 k-mesh for the field's response in a reduced basis): 27 s on 4 vCPUs (Intel Xeon).", "Our DFT code, RPBE DFPT Γ-point phonons with their ground state (2 atoms, 11×11×11 k-mesh): 11 s on 4 vCPUs (Intel Xeon).", "Together these used 2.5 vCPU-minutes."]}}